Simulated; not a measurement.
{"formula": "Mn2NbSe6", "space_group": "C2/m", "property": "phonon spectrum", "method": {"name": "harmonic phonons by finite displacements in r²SCAN+rVV10", "program": "The DFT code for the forces and phonopy 4.13 for the interpolation, with our own scripts for the force constants and sums", "known_error": "In our tests on crystals that r²SCAN makes magnetic metals, the highest optical frequency at Γ, without any longitudinal shift, was typically 4% from the measured one and at worst 19% (12 crystals), but it gave a stable ferromagnet (hcp Co) a large imaginary mode in two programs."}, "notes": ["The force constants are from frozen waves at 6 distinct wavevectors, on a superlattice that is at least 7 Å across. The softest waves were calculated again with more k-points.", "The electrons are smeared by 0.15 eV, which weakens any anomaly that comes from the Fermi surface.", "The sums over the modes are given whether or not the crystal survives to each temperature, and leave out anharmonicity, thermal expansion, the electrons' part and the spins' part.", "The k-points can move a metal's low modes far: in our tests a denser mesh raised one by half in one metal, and made a large imaginary one real in another.", "An instability that the Fermi surface causes between the calculated wavevectors could be missed, as could a weak one to a uniform strain.", "The Debye temperature is that of a Debye spectrum with the same mean frequency, and can lie far from the usual one, which rests on the sound waves.", "The dispersion's lines are in the reciprocal axes of the conventional cell, and run from Γ up to the wave that doubles the primitive cell. A point with * is interpolated, which is least sure for the lowest branches, and can make a real mode imaginary. On a superlattice under 10 Å across, a low mode with * can be off by half or more, as one was in our test of HfVGe.", "Wavevectors q are in the reciprocal axes of the conventional cell.", "The remaining notes are on the crystal's structure and ground state.", "Without a U, r²SCAN+rVV10 can turn an insulating sulfide or selenide with moments into a metal, as r²SCAN did GaV₄S₈ in our tests, though most such metals had no gap in HSE06 either.", "r²SCAN+rVV10 can give a metal moments that are too large, or that the real one lacks, and can choose the wrong order."], "caution": "Some of these results are doubtful; see the notes after them.", "structure": {"cell": {"a": 13.425, "b": 3.561, "c": 8.561, "beta": 106.36}, "sites": [["Mn", "4i", 0.3322, 0, 0.6672], ["Nb", "2a", 0, 0, 0], ["Se", "4i", 0.1448, 0, 0.5235], ["Se", "4i", 0.1967, 0, 0.1415], ["Se", "4i", 0.4735, 0, 0.2061]], "relaxed_in": "r²SCAN+rVV10", "starting_structure": "a calculated one from the Alexandria database"}, "values": {"has_imaginary_modes": null, "highest_frequency_cm-1": 280, "optical_frequencies_at_gamma_cm-1": [18, 38, 78, 81, 90, 104, 120, 127, 129, 129, 131, 151, 154, 161, 182, 184, 207, 210, 217, 217, 238, 259, 266, 278], "frequencies_at_zone_boundary_cm-1": {"q = (0, 0, 1/2)": [7, 20, 37, 48, 60, 76, 76, 82, 85, 104, 127, 131, 136, 136, 145, 150, 158, 173, 194, 205, 210, 219, 232, 246, 260, 268, 270], "q = (1, 0, 1/2)": [10, 23, 28, 29, 46, 69, 75, 86, 101, 119, 128, 129, 130, 131, 152, 154, 162, 182, 184, 204, 210, 217, 219, 240, 255, 265, 280], "q = (1, 0, 0)": [21, 35, 38, 46, 53, 71, 78, 87, 97, 107, 126, 130, 132, 137, 148, 150, 158, 172, 196, 203, 210, 218, 229, 244, 264, 268, 271], "q = (1/2, 1/2, 1/2)": [52, 72, 88, 90, 97, 101, 107, 118, 121, 124, 126, 135, 135, 137, 151, 170, 173, 178, 180, 205, 208, 219, 220, 234, 244, 260, 265], "q = (1/2, 1/2, 0)": [54, 78, 82, 90, 90, 100, 115, 119, 122, 125, 126, 134, 135, 141, 147, 171, 175, 176, 180, 203, 205, 220, 222, 231, 245, 262, 265]}, "dispersion_cm-1": {"(ζ, 0, 0)": {"ζ = 0": [0, 0, 0, 18, 38, 78, 81, 90, 104, 120, 127, 129, 129, 131, 151, 154, 161, 182, 184, 207, 210, 217, 217, 238, 259, 266, 278], "ζ = 1/2*": [17, 18, 32, 38, 44, 66, 84, 90, 105, 106, 126, 129, 130, 141, 148, 150, 160, 176, 191, 205, 210, 217, 222, 243, 261, 267, 276], "ζ = 1": [21, 35, 38, 46, 53, 71, 78, 87, 97, 107, 126, 130, 132, 137, 148, 150, 158, 172, 196, 203, 210, 218, 229, 244, 264, 268, 271]}, "(0, ζ, 0)": {"ζ = 0": [0, 0, 0, 18, 38, 78, 81, 90, 104, 120, 127, 129, 129, 131, 151, 154, 161, 182, 184, 207, 210, 217, 217, 238, 259, 266, 278], "ζ = 1/2*": [54, 77, 82, 91, 92, 98, 118, 121, 122, 122, 129, 129, 134, 141, 148, 170, 175, 176, 186, 195, 206, 221, 221, 237, 240, 263, 264], "ζ = 1": [21, 35, 38, 46, 53, 71, 78, 87, 97, 107, 126, 130, 132, 137, 148, 150, 158, 172, 196, 203, 210, 218, 229, 244, 264, 268, 271]}, "(0, 0, ζ)": {"ζ = 0": [0, 0, 0, 18, 38, 78, 81, 90, 104, 120, 127, 129, 129, 131, 151, 154, 161, 182, 184, 207, 210, 217, 217, 238, 259, 266, 278], "ζ = 1/4*": [11, 16, 32, 34, 41, 72, 84, 85, 104, 106, 127, 128, 130, 140, 148, 151, 160, 177, 190, 205, 210, 218, 225, 242, 259, 267, 275], "ζ = 1/2": [7, 20, 37, 48, 60, 76, 76, 82, 85, 104, 127, 131, 136, 136, 145, 150, 158, 173, 194, 205, 210, 219, 232, 246, 260, 268, 270]}}, "density_of_states": {"bin_width_cm-1": 20, "percent_of_modes": [0, 3, 6, 7, 10, 7, 14, 12, 7, 5, 8, 8, 7, 6, 0]}, "mean_frequency_cm-1": 150, "mean_frequency_by_element_cm-1": {"Mn": 199, "Nb": 114, "Se": 140}, "debye_temperature_of_the_mean_frequency_K": 289, "widest_gap_cm-1": 0, "zero_point_energy_meV_per_atom": 28.0, "vibrational_free_energy_meV_per_atom": {"50 K": 27, "100 K": 22, "200 K": 1, "298 K": -32, "600 K": -176, "1000 K": -427}, "vibrational_entropy_J_per_K_mol_atoms": {"50 K": 4.8, "100 K": 13.6, "200 K": 27.5, "298 K": 36.7, "600 K": 53.6, "1000 K": 66.3}, "isochoric_heat_capacity_J_per_K_mol_atoms": {"50 K": 8.5, "100 K": 16.9, "200 K": 22.3, "298 K": 23.7, "600 K": 24.6, "1000 K": 24.8}, "isochoric_specific_heat_at_298_K_J_per_g_K": 0.315, "mean_on_site_force_constant_N_per_m": {"Mn": 144, "Nb": 99, "Se": 105}, "rms_displacement_along_one_axis_at_298_K_Å": null, "rms_displacement_along_one_axis_at_0_K_Å": null, "rms_displacement_by_axis_at_298_K_Å": null}, "ground_state": {"method": "r²SCAN+rVV10", "program": "dft", "energy_above_hull_meV_per_atom": 43, "magnetic_order": "ferromagnetic"}, "notes_on_the_results": {"notes": ["The mode of 7 cm⁻¹ at q = (0, 0, 1/2) is within the calculation's noise of zero, and so might be imaginary.", "The zone's boundary is listed only where a wave doubles the cell. The softest mode there has 76% of its kinetic energy on Nb and 23% on Se, and moves the atoms mostly along b. Nb moves furthest.", "The spectrum has no gap wider than 6 cm⁻¹.", "A mode at Γ or on the zone's boundary is too soft, beside the calculation's noise, to be sure of its frequency or that it's real, so the displacements are unsettled and may be far off, and the sums at 50 to 200 K are less sure than the rest.", "The forces are those of its calculated ferromagnetic order at 0 K."]}, "run_times": {"this_property": ["r²SCAN+rVV10 single point, 112 runs (spin-polarised): from 24 s (9 atoms, 384 k-points) to 5.1 min (18 atoms, 384 k-points) on 16 vCPUs (AMD EPYC), summing to 4.3 h.", "phonopy, phonon spectrum and thermal properties from given force constants (9 atoms): 1 s on 4 vCPUs (AMD EPYC).", "phonopy, phonon density of states from given force constants (9 atoms): 2 s on 4 vCPUs (AMD EPYC).", "phonopy, phonon dispersion from given force constants (9 atoms): 1 s on 4 vCPUs (AMD EPYC).", "Together these used 69 vCPU-hours."]}}